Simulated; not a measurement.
{"formula": "NaCaB5O6(OH)6·5H2O", "space_group": "P-1", "property": "the elastic constants, and the bulk, shear and Young's moduli", "method": {"name": "small strains, starting from the crystal as relaxed in BEEF-vdW", "program": "VASP 6.6.1", "run_in": "BEEF-vdW", "as_run": ["VASP strained the relaxed crystal, in BEEF-vdW."], "by_quantity": ["bulk modulus: BEEF-vdW, Hill's mean"], "in_general": "The cell is strained slightly along each independent direction, its atoms are relaxed, and the elastic constants are read from the stresses, in the ground state's own method and magnetic order. The moduli are Hill's means for a dense polycrystal at 0 K. They say how a perfect crystal gives at first, and nothing of when it yields or breaks. Our DFT code, VASP or ABINIT gives the forces and stresses, and our own scripts fit the constants to them. Outside our DFT code they also relax the atoms, and they correct VASP's stress for its cutoff."}, "notes": ["VASP strained the relaxed crystal, in BEEF-vdW."], "caution": "Some of these results are doubtful; see the notes after them.", "structure": {"cell": {"a": 6.802, "b": 9.039, "c": 13.142, "alpha": 104.97, "beta": 90.34, "gamma": 109.88}, "sites": [["Na", "2i", 0.2428, 0.4779, 0.0018], ["Ca", "2i", 0.3078, 0.1403, 0.5231], ["H", "2i", 0.0374, 0.7935, 0.5497], ["H", "2i", 0.0823, 0.5706, 0.8378], ["H", "2i", 0.081, 0.084, 0.7071], ["H", "2i", 0.0933, 0.1066, 0.9191], ["H", "2i", 0.1264, 0.1458, 0.1158], ["H", "2i", 0.1193, 0.3811, 0.3171], ["H", "2i", 0.1451, 0.8243, 0.8153], ["H", "2i", 0.2012, 0.4315, 0.6289], ["H", "2i", 0.3013, 0.0734, 0.7255], ["H", "2i", 0.3241, 0.1894, 0.9698], ["H", "2i", 0.2773, 0.5879, 0.472], ["H", "2i", 0.326, 0.807, 0.0892], ["H", "2i", 0.3318, 0.8, 0.9678], ["H", "2i", 0.4405, 0.5282, 0.6356], ["H", "2i", 0.4083, 0.3706, 0.8061], ["H", "2i", 0.4927, 0.4416, 0.1755], ["B", "2i", 0.1019, 0.6587, 0.2306], ["B", "2i", 0.2146, 0.7698, 0.4243], ["B", "2i", 0.2175, 0.1848, 0.2739], ["B", "2i", 0.3311, 0.9521, 0.2998], ["B", "2i", 0.4299, 0.8275, 0.7705], ["O", "2i", -0.002, 0.4735, 0.8584], ["O", "2i", 0.0642, 0.1096, 0.1755], ["O", "2i", 0.0739, 0.8439, 0.4921], ["O", "2i", 0.0861, 0.6362, 0.33], ["O", "2i", 0.1645, 0.313, 0.35], ["O", "2i", 0.1838, 0.1951, 0.9775], ["O", "2i", 0.2102, 0.8041, 0.2114], ["O", "2i", 0.2134, 0.0637, 0.3303], ["O", "2i", 0.2308, 0.1427, 0.7067], ["O", "2i", 0.2454, 0.7665, 0.8165], ["O", "2i", 0.3301, 0.4267, 0.5991], ["O", "2i", 0.3281, 0.7054, 0.4878], ["O", "2i", 0.375, 0.9027, 0.3933], ["O", "2i", 0.3885, 0.7714, 0.0247], ["O", "2i", 0.4338, 0.2562, 0.2386], ["O", "2i", 0.4673, 0.967, 0.7399], ["O", "2i", 0.4845, 0.472, 0.8596]], "relaxed_in": "BEEF-vdW", "starting_structure": "a measured one from the Crystallography Open Database"}, "values": {"bulk_modulus_in_GPa": 26, "shear_modulus_in_GPa": 13, "Young's_modulus_in_GPa": 33}, "notes_on_the_results": {"notes": ["Elastic constants in GPa (atoms relaxed under strains of about 1%, x along a and y in the plane of a and b): C₁₁ = 59.5, C₁₂ = 11.1, C₁₃ = 11.4, C₂₂ = 55.8, C₂₃ = 17.5, C₃₃ = 52.5, C₄₄ = 14.8, C₅₅ = 12.1, C₆₆ = 6.6, C₁₄ = 0.8, C₁₅ = 0.4, C₁₆ = 2.6, C₂₄ = −2.9, C₂₅ = 1.2, C₂₆ = 5.1, C₃₄ = 1.2, C₃₅ = −0.7, C₃₆ = 2.9, C₄₅ = 2.9, C₄₆ = 3.3, C₅₆ = −1.2.", "A polycrystal, by Hill's mean: bulk modulus 26.3 GPa, shear modulus 12.7 GPa, Young's modulus 32.9 GPa, Poisson's ratio 0.29. The crystal is so anisotropic that the mean is only a rough guide, since Reuss's and Voigt's bounds put the shear modulus between 10.3 and 15.2 GPa."]}, "run_times": {"this_calculation": ["The learned potential PET-OMat, finite-difference Hessian to precondition DFT's relaxation, 13 runs (80 atoms): 50 to 63 s each on 4 vCPUs, summing to 12 min.", "VASP, BEEF-vdW relaxation in a fixed cell for the elastic constants, 13 runs (80 atoms, 30 k-points): from 34 min (3 steps) to 3.9 h (19 steps) on 32 vCPUs, summing to 26 h.", "Together these used 842 vCPU-hours."]}}